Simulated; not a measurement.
{"formula": "La3Rh2In4", "space_group": "P-6", "property": "electric field gradients and quadrupole couplings", "method": {"name": "r²SCAN", "program": "dft", "known_error": "In our tests on 74 crystals, 83 quadrupole couplings of various elements lay typically 10% from the measured ones, and within 25% four times in five, though small ones can be far off."}, "notes": ["The gradients are for atoms at rest. Vzz is the tensor's principal value of largest size. A coupling is the size of eQVzz/h, for the isotope's tabulated quadrupole moment Q (Stone, IAEA, INDC(NDS)-0833, 2021). A site's number counts its element's sites in the structure's order.", "Spin–orbit coupling is left out, which can move the gradients at and beside In. In our tests it moved some heavy elements' by next to nothing, and Bi's in Bi₂Se₃ by over half."], "caution": "Some of these results are doubtful; see the notes after them.", "values": {"sites": {"La": {"Vzz_1e21_V_per_m2": 4.37, "asymmetry": 0.35, "isotope": "139La", "quadrupole_coupling_size_MHz": 21.8, "highest_NQR_line_MHz": 4.61}, "Rh1": {"Vzz_1e21_V_per_m2": 5.14, "asymmetry": 0.0}, "Rh2": {"Vzz_1e21_V_per_m2": 20.7, "asymmetry": 0.0}, "In1": {"Vzz_1e21_V_per_m2": 3.97, "asymmetry": 0.0, "Vzz_axis": "along c", "isotope": "115In", "quadrupole_coupling_size_MHz": 74.2, "highest_NQR_line_MHz": 12.4}, "In2": {"Vzz_1e21_V_per_m2": 3.92, "asymmetry": 0.31, "Vzz_axis": "at right angles to c (towards a neighbouring In)", "isotope": "115In", "quadrupole_coupling_size_MHz": 73.2, "highest_NQR_line_MHz": 12.1}}}, "structure": {"cell": {"a": 7.937, "c": 4.111}, "sites": [["La", "3j", 0.0315, 0.4218, 0], ["Rh", "1a", 0, 0, 0], ["Rh", "1d", "1/3", "2/3", 0.5], ["In", "1f", "2/3", "1/3", 0.5], ["In", "3k", 0, 0.7586, 0.5]], "relaxed_in": "r²SCAN", "starting_structure": "a guess, made by putting other elements into a known structure and scaling its cell"}, "ground_state": {"method": "r²SCAN", "program": "dft", "energy_above_hull_meV_per_atom": 10, "magnetic_order": "none"}, "notes_on_the_results": {"notes": ["By Löwdin's projections, In1's p orbital along the axis of Vzz holds 0.73 electrons, and the two across it 0.74 each on average; In2's p orbital along the axis of Vzz holds 0.67 electrons, and the two across it 0.72 each on average. These counts move charge from anions to cations, so they compare only between sites with like neighbours, and to about 0.03 electron. In our tests an imbalance of under 0.2 electron followed the gradient poorly.", "At La, Rh1 and Rh2, a coarser mesh of k-points may change the gradient by up to a quarter, or by 0.04 × 10²¹ V/m² where it is small."]}, "run_times": {"this_property": ["r²SCAN single point with electric field gradients, 2 runs (9 atoms): 19 s (1,024 k-points) and 31 s (2,160 k-points) on 16 vCPUs (AMD EPYC).", "r²SCAN single point (9 atoms, 588 k-points): 43 s on 4 vCPUs (AMD EPYC).", "Together these used 16 vCPU-minutes."]}}